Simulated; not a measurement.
{"formula": "Sb2Se3", "space_group": "Pnma", "property": "the optical frequencies, with the atoms that move in each", "method": {"name": "lattice dynamics at Γ, starting from the crystal as relaxed in r²SCAN+D4", "program": "our DFT code", "run_in": "r²SCAN+D4", "as_run": ["Our DFT code calculated the vibrations at Γ from displacements in r²SCAN+D4, for the relaxed crystal."], "in_general": "The harmonic frequencies at the zone centre of the primitive cell are calculated in the ground state's own method and magnetic order, for a metal or an insulator. They leave out the longitudinal shift, anharmonicity and the rest of the zone, so they can't show that a crystal is stable. Against 15 or more crystals' measurements, r²SCAN's and HSE06's highest frequency was typically 2 or 3% off, more if soft. Our DFT code gives the force constants, or VASP the forces on displaced atoms, from which our own scripts take them. The scripts impose the crystal's symmetry and the acoustic sum rule, and find the modes."}, "notes": ["Our DFT code calculated the vibrations at Γ from displacements in r²SCAN+D4, for the relaxed crystal."], "caution": "Some of these results are doubtful; see the notes after them.", "structure": {"cell": {"a": 12.098, "b": 3.989, "c": 11.634}, "sites": [["Sb", "4c", 0.0322, 0.25, 0.1709], ["Sb", "4c", 0.3565, 0.25, 0.962], ["Se", "4c", 0.0524, 0.25, 0.6282], ["Se", "4c", 0.2094, 0.25, 0.3071], ["Se", "4c", 0.372, 0.25, 0.5541]], "relaxed_in": "r²SCAN+D4", "starting_structure": "a measured one from the Crystallography Open Database"}, "values": {"lowest_optical_vibration_at_Γ_in_cm⁻¹": 17, "highest_vibration_at_Γ_without_the_longitudinal_shift_in_cm⁻¹": 232}, "notes_on_the_results": {"notes": ["Optical vibrations at Γ in cm⁻¹, each with the element that has the largest share of its kinetic energy: 17 (58% Sb), 29 (51% Sb), 35 (53% Sb), 39 (70% Sb), 42 (90% Sb), 43 (74% Sb), 43 (89% Sb), 48 (81% Sb), 49 (80% Sb), 50 (57% Se), 53 (51% Se), 53 (73% Sb), 53 (74% Sb), 59 (63% Sb), 61 (63% Sb), 63 (60% Sb), 71 (55% Sb), 81 (61% Se), 85 (52% Sb), 85 (67% Se), 89 (59% Se), 90 (70% Se), 90 (51% Se), 96 (60% Se), 98 (67% Sb), 100 (84% Se), 102 (65% Se), 110 (98% Se), 113 (99% Se), 115 (96% Se), 116 (95% Se), 125 (98% Se), 126 (99% Se), 129 (87% Se), 130 (89% Se), 131 (89% Se), 133 (89% Se), 150 (72% Se), 151 (73% Se), 153 (76% Se), 153 (78% Se), 161 (84% Se), 163 (83% Se), 173 (70% Se), 175 (69% Se), 187 (51% Se), 187 (52% Se), 188 (73% Se), 193 (73% Se), 197 (68% Se), 204 (65% Se), 208 (60% Se), 211 (64% Se), 214 (59% Se), 215 (58% Se), 226 (56% Se), 232 (58% Se). In a polar crystal these are the transverse frequencies.", "The lowest frequency is too near zero to tell whether the crystal would distort, since for such a vibration a real one under 20 cm⁻¹ can't be told from an imaginary one.", "Each element's frequency in cm⁻¹, if one of its atoms moved in every primitive cell, all in step, with the other atoms held, as a root mean square over sites and directions: Sb 115 and Se 137. That leaves out the forces between an atom and its own copies, the nearest 4.0 Å away, so an atom that moved alone could be far faster. The root mean square of all the frequencies at Γ, with the three acoustic ones as zero, is 128 cm⁻¹."], "on_the_method": {"caveats": ["The lowest frequency is too near zero to tell whether the crystal would distort, since for such a vibration a real one under 20 cm⁻¹ can't be told from an imaginary one."]}}, "run_times": {"this_calculation": ["Our DFT code, r²SCAN+D4 finite-difference Γ-point phonons with their ground state, 2 runs (20 atoms): 7.1 min (40 k-points) and 19 min (162 k-points) on 16 vCPUs (Intel Xeon)."]}}